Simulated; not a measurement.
{"formula": "KCd4SbP2", "space_group": "R-3m", "property": "relaxed structure and formation energy", "method": {"name": "r²SCAN+rVV10", "program": "dft"}, "notes": ["A learned potential took the relaxation's first steps, and DFT finished it. No distortion of lower symmetry was looked for, except any that an order of spins or orbitals brings, so the crystal may be unstable against one.", "The hull is built from a list of measured and predicted phases of these elements, in the same method. Most of those were relaxed by a learned potential and then loosely by DFT, which in a few left the potential's cell as it was.", "A label such as Cd1 counts that element's sites, in the structure's order.", "Our list of phases has no other structure of this formula, so none was compared.", "With spin–orbit coupling a gap in r²SCAN+rVV10 is usually too narrow, so it needn't be nearer the real one than the gap without."], "caution": "Some of these results are doubtful; see the notes after them.", "values": {"formation_energy_eV_per_atom": -0.269, "energy_above_hull_meV_per_atom": 4, "cohesive_energy_eV_per_atom": 2.29, "band_gap_eV": 0.16, "gap_is_direct": true, "least_direct_gap_eV": 0.16, "density_g_per_cm3": 5.35, "volume_Å3_per_atom": 26.08, "magnetic_order": "none", "formation_energy_with_spin_orbit_eV_per_atom": -0.269, "band_gap_with_spin_orbit_eV": 0.0, "states_at_fermi_level_with_spin_orbit_per_eV_per_atom": 0.002, "dimensions_of_bonding": 3, "is_polar": false, "nearest_neighbours_Å": {"Cd–P": 2.57, "Cd–Sb": 2.9, "K–P": 3.36}, "neighbours": {"K": "6 P at 3.36 Å [KP₆ octahedron, angles 83 to 97°]", "Cd1": "1 P at 2.57 Å, 3 Sb at 2.90 Å and 3 Cd at 3.34 Å", "Cd2": "3 P at 2.60 Å, 3 Cd at 3.34 Å and 1 Sb at 3.49 Å", "Sb": "8 Cd (6 at 2.90 and 2 at 3.49 Å)", "P": "4 Cd (1 at 2.57 and 3 at 2.60 Å) and 3 K at 3.36 Å"}, "shortest_distances_of_other_pairs_Å": {"K–Cd": 3.65}, "lowest_mixture_of_other_formulas": [{"formula": "KCd4P3", "space_group": "R-3m", "share_of_atoms": 0.667, "formation_energy_eV_per_atom": -0.289, "structure_is_from": "the Materials Project"}, {"formula": "KCd4Sb3", "space_group": "R-3m", "share_of_atoms": 0.333, "formation_energy_eV_per_atom": -0.243, "structure_is_by_analogy": true}], "energy_above_that_mixture_meV_per_atom": 4}, "structure": {"cell": {"a": 4.449, "c": 36.522}, "sites": [["K", "3a", 0, 0, 0], ["Cd", "6c", 0, 0, 0.2036], ["Cd", "6c", 0, 0, 0.4045], ["Sb", "3b", 0, 0, 0.5], ["P", "6c", 0, 0, 0.2741]], "relaxed_in": "r²SCAN+rVV10", "before_relaxation": {"source": "a calculated one, made by putting other elements into a structure from the Materials Project or the Crystallography Open Database and relaxing it with the learned potential PET-OMat", "space_group": "R-3m", "cell": {"a": 4.501, "c": 37.833}, "sites": [["K", "3a", 0, 0, 0], ["Cd", "6c", 0, 0, 0.2042], ["Cd", "6c", 0, 0, 0.404], ["Sb", "3b", 0, 0, 0.5], ["P", "6c", 0, 0, 0.2732]]}}, "notes_on_the_results": {"notes": ["The values with spin–orbit coupling rest on a further run, with no atom moved. All the others leave it out. The states at the Fermi level that it has with the coupling are averaged over about 0.1 eV, and the mesh of k-points doesn't resolve so few.", "With a gap as narrow as this crystal's, r²SCAN+rVV10 can put the wrong valley lowest, as it does in Ge.", "Through its 1 P, Cd1 shares corners with 3 Cd (Cd–P–Cd 80°). Through its 3 P, Cd2 shares corners with 9 Cd (Cd–P–Cd 80 to 117°). That count leaves out K and Sb.", "The formation energy is relative to bcc K, hcp Cd, rhombohedral Sb and black P (measured enthalpies usually start from red P or else from white P, which lies higher).", "No moments survive from a start with parallel spins.", "The band gap is direct, at Γ.", "With spin–orbit coupling any gap is at most 0.02 eV.", "In r²SCAN+rVV10, a gap as narrow as this crystal's is often half the real one, or less."], "on_the_method": {"known_error": "On compounds with a large volume per atom in our tests, it missed measured formation enthalpies by 0.06 eV per atom and volumes by 1.7% on average. Its competing phases and elements may have used any of our builds. Put on one zero, their energies agreed within 0.13 meV per atom in nine of ten, but about one magnetic run in fifty ended in another state."}}, "run_times": {"relaxation_and_ground_state": ["r²SCAN+rVV10 single point, 6 runs (8 atoms): from 8 s (100 k-points) to 22 s (392 k-points) on 4 vCPUs (Intel Xeon), summing to 81 s.", "r²SCAN+rVV10 relaxation (8 atoms, 196 k-points, 5 steps): 5 s on 16 vCPUs (AMD EPYC).", "r²SCAN+rVV10 single point with band energies (8 atoms, 98 k-points, bands at 88 k-points): 8 s on 16 vCPUs (Intel Xeon).", "r²SCAN+rVV10 single point with band energies (8 atoms, 98 k-points, bands at 3 k-points): 10 s on 4 vCPUs (Intel Xeon).", "r²SCAN+rVV10+SOC single point with band energies (8 atoms, 100 k-points, bands at 8 k-points): 8 s on 16 vCPUs (Intel Xeon).", "r²SCAN+rVV10+SOC single point with density of states (8 atoms, 100 k-points, 800-point k-mesh for the density of states): 84 s on 16 vCPUs (Intel Xeon).", "Together these used 34 vCPU-minutes."]}}